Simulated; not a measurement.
{"formula": "Rh6AuGa5", "space_group": "Cmmm", "property": "orbital make-up of the electronic states", "method": {"name": "r²SCAN, with Löwdin's projections of the states", "program": "our DFT code", "known_error": "In our tests on 61 crystals, our DFT code and VASP agreed within 0.05 eV on a centre and 1 point on a share nine times in ten, but another choice of orbitals often changes a share by 10 to 60% of itself, and typically moves a centre by 0.1 eV, or by 0.3 for an early metal's d and 0.7 for a metal's p."}, "notes": ["Our DFT code projects the states on free atoms' orbitals, made orthogonal by Löwdin's method, and our own script averages over energy, so counts and shares are approximate.", "A shell's centre is the mean energy of the middle 80% of its filled states, over all its element's atoms, and its marks are the means around their 10% and 90% points. Its count includes its share of the bonds, so a formally empty shell has one too.", "Energies are from the Fermi level, and states are counted down to −12 eV, or −17 for Ga 4s and Ga 4p. A shell may have gaps between its marks, so its centre is a mean and needn't be a level. Weight in a distant band can pull a mark far out, and the centre too.", "Densities of states are of both spins, and are converged to about 5%, except beside narrow peaks and in dips. Those at the Fermi level are averaged over about 0.1 eV, so beside a steep edge they take in its tail.", "The rest of the states lies in shells that aren't named, such as most elements' outer s, or in no orbital, as between the atoms. Most metals' empty p shells aren't projected on, so their neighbours' counts and shares take in part of that weight.", "These states are calculated without spin–orbit coupling, which would split Au 5d."], "structure": {"cell": {"a": 4.266, "b": 12.82, "c": 6.114}, "sites": [["Rh", "4k", 0, 0, 0.2686], ["Rh", "8n", 0, 0.3269, 0.2542], ["Au", "2b", 0.5, 0, 0], ["Ga", "2c", 0.5, 0, 0.5], ["Ga", "4i", 0, 0.1612, 0], ["Ga", "4j", 0, 0.1668, 0.5]], "relaxed_in": "r²SCAN", "starting_structure": "a calculated one from the Alexandria database"}, "values": {"filled_shells": {"Rh 4d": {"electrons_per_atom": 8.4, "centre_eV": -2.67, "lower_mark_eV": -5.4, "upper_mark_eV": -0.9}, "Au 5d": {"electrons_per_atom": 9.6, "centre_eV": -4.72, "lower_mark_eV": -6.1, "upper_mark_eV": -1.6}, "Ga 4s": {"electrons_per_atom": 1.0, "centre_eV": -7.75, "lower_mark_eV": -9.8, "upper_mark_eV": -4.1}, "Ga 4p": {"electrons_per_atom": 2.0, "centre_eV": -4.45, "lower_mark_eV": -8.2, "upper_mark_eV": -1.6}}, "states_at_the_fermi_level_per_eV_per_atom": 0.22, "mean_states_per_eV_per_atom_in_ranges_from_the_fermi_level": {"−1.5 to 0 eV": 0.72, "−0.3 to 0 eV": 0.34, "0 to 0.3 eV": 0.18, "0 to 1.5 eV": 0.4}, "shares_at_the_fermi_level_percent": {"Rh 4d": 71, "Ga 4p": 16, "Au 5d": 5, "Ga 4s": 2, "the rest": 5}, "states_at_the_fermi_level_per_eV_per_atom_of_its_element": {"Rh 4d": 0.31, "Au 5d": 0.14, "Ga 4s": 0.011, "Ga 4p": 0.086}}, "ground_state": {"method": "r²SCAN", "program": "our DFT code", "energy_above_hull_meV_per_atom": 20, "magnetic_order": "none"}, "notes_on_the_results": {"notes": ["Within 1.5 eV of the Fermi level the density of states, per eV and atom and averaged over about 0.1 eV, is highest (1.39) at the lower end of that range. Within 1.5 eV of the Fermi level it is lowest (0.18) at +0.15 eV."]}, "run_times": {"this_property": ["Our DFT code, r²SCAN single point with density of states (12 atoms, 486 k-points, 2,816-point k-mesh for the density of states): 55 s on 16 vCPUs (AMD EPYC)."]}}